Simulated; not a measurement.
{"film": "Ru", "face": "Ru(0001)", "precursor": "Ru(EtCp)(dmpd)", "co_reactants": ["O3", "H2"], "abbreviations": {"dmpd": "2,4-dimethylpentadienyl, C7H11", "Hdmpd": "2,4-dimethyl-1,3-pentadiene, C7H12", "EtCpH": "1-ethylcyclopentadiene, C7H10", "EtCp": "ethylcyclopentadienyl, C7H9"}, "about": "A calculated cycle of thermal atomic layer deposition (ALD), in growth on one face of the film itself, so it says nothing of nucleation on another material. Its values are calculated, and use a measurement only where they say so. The precursor and the process may never have been tried, and volatility wasn't calculated. * marks an adsorbed species, (g) a gas and (s) a solid. Formulas show which atoms are joined, and no multiple bonds.", "caveat": "In rev-vdW-DF2's tests of this slab with Cl, CO and an adatom, a finer k-mesh than the energies' moved an energy of adsorption by up to 0.01 eV (0.5%), a wider cell (where the site was the same) by 0.01 eV (0.6%), and more held layers by 0.07 eV (3.3%), where the percentages are of those energies' mean size.", "series": ["Thermal ALD on Ru(0001) with O3 and then H2, in which the metal's precursor changes", "Thermal ALD on Ru(0001) from Ru(EtCp)(dmpd), in which the co-reactant changes", "Thermal ALD from Ru(EtCp)(dmpd) and O3 and then H2, in which the film or its face changes"], "conditions": "Ru(EtCp)(dmpd) at 10 Pa for 2 s, then O3 at 100 Pa for 10 s, then H2 at 100 Pa for 10 s, each followed by 5 s in vacuum.", "method": {"slab": "The slab was cut from the crystal at rev-vdW-DF2's lattice (a = 2.711, c = 4.276 Å), and is 6.4 Å thick, with its lowest 50% of atoms held.", "dft": "Plane-wave PAW DFT in our DFT code. Each adsorbed fragment and each step was calculated alone on a slab about 11 to 14 Å wide. Learned potentials proposed poses and paths, and rev-vdW-DF2 gave the structures and the adsorbates' harmonic vibrations. r²SCAN+rVV10, optB88-vdW and RPBE are single points on those. optB88-vdW is close kin to rev-vdW-DF2, so their agreement shows little. RPBE has no dispersion, and can leave a molecule unbound on those structures, which acts as a false barrier to its landing, so its kinetics means little for bulky precursors.", "network": "The steps were listed by rule: the loss of each ligand, the scissions of small fragments, chosen transfers of H and of ligands, and the ways to volatile products. A step outside that list may be faster. A metal complex or silane that any of our cycles doses is taken only in the pose in which it lands, even where a step makes it on the face. Some have a form that is lower by 0.2 to about 2 eV, so such a step can be far too slow. A larger ligand breaks down only by the one or two routes that a rough search with the learned potential PET-MAD found easiest, and takes H in one order. That choice matters: for one Ru precursor, adding other cycles' carbon fragments cut the growth 7 to 600 times, and the precursor's own deposition thousands of times.", "rates": "Harmonic transition-state theory, on the adsorbates' own modes less a saddle's lowest, with those under 50 cm⁻¹ raised to that, and ideal gases with their full entropy. There's no tunnelling, and equivalent paths count once. Diffusion and a molecule's landing in its adsorbed state are assumed to have no barrier. An atom joins or leaves a solid, with no barrier, as a bare adatom. On a flat face a lone one usually lies well above the solid, so the last ligand may leave more easily at a real step or island. A metal atom can also do so with one of the face's O, as at a kink, and in a further run with one halogen. Either can give etching, which may or may not be real. Where DFT's layers of a compound film's own elements, or of Al or Zn, gather into islands, atoms also pass straight between those and the solids, which can speed etching as well as growth, though a step's values are a lone adatom's. Other atoms first have to leave theirs.", "simulation": "Our own mean-field rate equations, with 15 sites a nm² and nothing fitted to measurements, ran from the clean face for up to 100 cycles. Residues can go on building up for thousands, so even a growth that isn't marked as still changing may later fall, or stop. By-products never return, one with a metal, Si or B but no C or H leaves no faster than its vapour pressure in that functional allows (where it isn't also a reactant, and the calculated solids and 100 Pa of O2 can make it up; RPBE's is often many powers of ten above the others', and can give false etching), and the face keeps its structure. In a cycle, residues stay on top and block the face, and a solid that their chemical potentials favour is only noted. The precursor was also run by itself, on the steps that all its cycles on this face share, and once more with its metal's carbides, nitrides, oxides and phosphides free to grow and one atomic layer of the film within reach. Any carbon of its own can also become graphite, with no barrier, in a third such run, and in no other. In those three its own O, and its N except on a nitride, are crowded as its other fragments are. No other solid has a surface of its own, so the model can miss the growth of an oxide that ends a real window. The cycles ended sooner only where they repeated exactly, or were very slow to integrate. Any others are marked as still changing if their deposit varied by over 5% plus 0.005 atoms a nm² in the last 30, unless they swing. A swing's mean can depend on the time steps. Bare foreign adatoms that are under 1e-20 a site name no solid, unless the face also holds islands of them, or bare carbon chains.", "crowding": "A fragment's binding weakens as in DFT's layers of it, or of one with the same two or more atoms other than H, and steeply beyond the densest, which a small cell can make too sharp for a large ligand. Any other, and NH3, is raised by the layer's spreading pressure times its van der Waals footprint, and if it's volatile by at most its binding. Any attraction in DFT's layers is left out, unless single atoms gather into islands. A gas with a calculated vapour pressure counts as volatile above 1e-4 Pa, a sharp switch that can itself start or stop the growth. Only this cycle's own layers lend their curves, so another cycle on this face may crowd the same fragment differently. A molecule that may lie on top of the layer takes almost no room, so one that evaporates slowly can pile up past a layer. A metal complex's saddle is raised as its reactants are, and any other by the mean of its two sides. There are no hydrogen bonds between unlike species, so NH3 and H2O are hindered too much. In 5678 of our rev-vdW-DF2 calculations of a fragment or a saddle in a layer of another, made after this rule was chosen, the mean rise was 0.52 eV, and 0.80 eV by this rule, whose mean error was 0.50 eV (77% of the rises' mean size). 40% of those layers were of O, CO, Cl or F, and 75% on pure metals. A full layer can jam, since a step's products need their whole size in it, which can give a false lack of growth. Growth can be very sensitive to those sizes: making one residue 7% smaller cut one cycle's a hundredfold, and giving fragments that differ only in H their own sizes, in place of one, moved some onsets by over 200 K, in several functionals alike. The model also assumes that H crowds only H, that bare metal atoms crowd only each other, that a co-reactant's own O, N, halogen, Si, B, Al or Zn species crowd only each other (but for O beside a halide or oxide precursor), and that all the rest crowd each other. In DFT's layers those groups do crowd each other. The assumption stands in for a real layer's defects and for reactions on top of it, so the groups' amounts can add up to more than a real face holds. One further run has a single group. Where a layer was calculated in two cells, and its lone fragment binds more strongly in the wider one than in the narrower, that gain is left out, as is any smaller repulsion."}, "checks_against_measurements": ["This model missed our pass mark against published processes (70% of each outcome right, and temperatures within 50 K, better than guessing their median and 75% in order). So did an earlier version, whose cases guided its changes. It ran at its own doses, on flat faces, and is fitted to no case, but wasn't built blind to any. Growth counted, self-limited or not, at any temperature that the paper tried, unless one foreign solid stayed favoured. The figures are rev-vdW-DF2's. Its new cases are too few for a pass. Of 6 processes that grew the metal, it grew it in 3, but all of those are just old cases with one more dose. In 6 that grew an oxide or a nitride, it grew no metal, but nothing else either. For 7 precursors, its temperatures of decomposition were a mean 219 K from the published ones (42% of the absolute temperature; +162 K with its sign), or 120 K (23%; +40 K) if their carbon can become graphite, against 85 K for guessing their median. Many of the published ones are only upper bounds, and one is disputed. On the old cases, which are no test of the changes, it grew the metal in 19 of the 24 that did (RPBE in 4, and rev-vdW-DF2 in 2 if every adsorbate crowds every other), and wrongly in 3 of the 11 that didn't. It was off by 78 K (16%; +58 K) in 18 lowest reported temperatures of growth, against 47 K for guessing, and by 267 K (50%; +255 K) in 8 of decomposition, or 126 K (24%; +37 K) with graphite, against 86 K. Temperatures outside 50 to 650 °C count as those ends, and without graphite 9 of the 15 precursors didn't decompose below 650 °C. Most of the processes that grew the metal burn the ligands of Ru, Rh or Ir, and none confirms the model's growth from a chloride, or of a silicide or an aluminide.", "Against the tabulated enthalpies of 26 whole reactions of 12 precursors (halides, carbonyls and RuO₄), for each molecule of precursor, the mean absolute error was 1.57 eV (47% of the mean size) in rev-vdW-DF2, 1.59 (47%) in r²SCAN+rVV10, 1.94 (57%) in optB88-vdW and 1.76 (52%) in RPBE. Every one was too far uphill in every method, so the methods' spread doesn't show this error. VASP repeated three of them in all but RPBE, and was a further 0.05 to 0.36 eV uphill (2% to 13% of the error). In rev-vdW-DF2, 93 differences between them of over 0.3 eV (5.1 on average) were 15% off, and 95% had the right sign. So rev-vdW-DF2 missed our pass mark (0.5 eV and 15%). For 3 that burn two precursors' ligands, the mean absolute error was 5.53 eV (8.9% of the mean size) in rev-vdW-DF2, 4.46 (7.1%) in r²SCAN+rVV10, 5.67 (9.1%) in optB88-vdW and 4.88 (7.8%) in RPBE. So rev-vdW-DF2 missed our pass mark (the same).", "Against 15 barriers of small molecules on Ru, Rh, Ir and NiAl, derived from measurements (three are those of functionals that match molecular beams, one of them RPBE), the mean absolute error was 0.41 eV (46% of the mean size) in rev-vdW-DF2, 0.50 (55%) in r²SCAN+rVV10, 0.35 (39%) in optB88-vdW and 0.16 (18%) in RPBE. On average rev-vdW-DF2 put the 7 from the gas 0.56 eV (77%) too low, the 5 splittings on the surface 0.29 eV (31%) too low and the 3 recombinations 0.28 eV (22%) too high. In rev-vdW-DF2, 29 differences between them of over 0.2 eV (0.87 on average) were 58% off, and 86% had the right sign. So rev-vdW-DF2 missed our pass mark (0.2 eV and 25%, with differences under 50% off and 85% right in sign). RPBE met it. Trends between faces are barely tested. No measured case had a halogen, a precursor or a large ligand, or was on Mo or a silicide.", "Against 9 binding energies of H, O and small molecules on Ru, Rh and Ir, derived from measurements, the mean absolute error was 0.33 eV (29% of the mean size) in rev-vdW-DF2, 0.49 (43%) in r²SCAN+rVV10, 0.33 (29%) in optB88-vdW and 0.29 (25%) in RPBE. In rev-vdW-DF2, all of them were too strong. RPBE's error is mostly that of NH₃ and two alkanes, which it binds too weakly or not at all. In rev-vdW-DF2, 7 differences between them of over 0.2 eV (0.61 on average) were 25% off, and 100% had the right sign. So rev-vdW-DF2 missed our pass mark (0.2 eV and 25%, with differences under 50% off and 85% right in sign). Trends between faces are barely tested. No measured case had a halogen, a precursor or a large ligand, or was on Mo or a compound."], "this_network": {"fragments": 130, "steps": {"with a saddle": 217, "with no saddle on their lowest proposed path": 4, "with an estimated top": 6, "dropped, since a fragment of theirs falls apart by itself": 1}, "layers": 12}, "how_steps_are_given": "Each functional's list is the reaction energy and the barrier (electronic, in eV), and log10 of the rate constant per second at 200, 300 and 400 °C. All are for the bare face, and count from reactants that lie apart, so crowding changes them. A rate is the constant times each reactant's coverage, and a landing's is for one site at its dose's pressure. The bonds and the prefactor are rev-vdW-DF2's, and the prefactor goes with the electronic barrier at 300 °C. The lists of fastest steps rank only scissions, chosen transfers and desorption, and not additions or most other reverse steps, which may be faster.", "cycle": {"simulation": "rev-vdW-DF2's at 300 °C", "outcome": "self-limited growth", "its last cycle's balance for each Ru atom, to two figures, without traces but with side reactions, which an endless supply of gas can make huge": "Ru(EtCp)(dmpd)(g) + 1.2e+07 O3(g) → Ru(s) + 14 CO2(g) + 1.8e+07 O2(g) + 10 H2O(g)", "route": "One closed route along that cycle's net flows, for one unit of Ru. Others run beside it, so its net reaction needn't be the balance. On balance this route takes up no H2.", "net": {"reaction": "Ru(EtCp)(dmpd)(g) + 38 O3(g) → Ru(s) + 14 CO2(g) + 38 O2(g) + 10 H2O(g)", "electronic energy, and free energy at 200, 300 and 400 °C with each gas at 1 bar, in eV": {"rev-vdW-DF2": [-128.4, -143.75, -147.09, -150.33], "r²SCAN+rVV10": [-146.22, -161.57, -164.9, -168.15], "optB88-vdW": [-130.34, -145.68, -149.02, -152.26], "RPBE": [-133.83, -149.18, -152.51, -155.76]}, "agreement": "The functionals agree on the sign at 300 °C, where they differ by up to 17.81 eV, or 12% of its mean size.", "by_other_methods": {"about": "Enthalpy at 298 K, partly from measurement. The gases and the solid's free atoms are in each method, in Gaussians, with rev-vdW-DF2's vibrations. The atoms condense by their elements' measured enthalpies of sublimation (CRC Handbook, 2000), and a compound forms from its elements in rev-vdW-DF2. It has no spin–orbit coupling, whose lowering of a heavy atom would put deposition further downhill. No rate or simulation uses it. Against the tabulated enthalpies of 12 reductions of gaseous halides and oxides by H₂, the mean absolute error was 0.46 eV (20% of the mean size) in ωB97M-V, 0.55 (23%) in ωB97M(2) and 0.35 (15%) in CCSD(T). So ωB97M-V missed our pass mark (0.5 eV and 15%). On the 26 reactions by which the slabs' methods were checked, the mean absolute error was 0.72 eV (21% of the mean size) in ωB97M-V, 0.85 (25%) in ωB97M(2) and 0.32 (9.4%) in CCSD(T). On the 3 that burn ligands, the mean absolute error was 1.68 eV (2.7% of the mean size) in ωB97M-V, 1.68 (2.7%) in ωB97M(2) and 0.32 (2.1%) in CCSD(T) (on the 1 that gave a value). No scored case had Rh or Ir.", "enthalpy_at_25_°C_eV": {"CCSD(T)": -142.38, "ωB97M-V": -153.94, "ωB97M(2)": -151.98}}}, "doses": [{"dose": "Ru(EtCp)(dmpd)", "sum": "Ru(EtCp)(dmpd)(g) → Ru(s) + CH3C(C)CHC(C)C* + CCHCHC(C)CHC* + 13/2 H2(g)", "steps": [{"step": "Ru(EtCp)(dmpd)(g) → Ru(EtCp)(dmpd)*", "rev-vdW-DF2": [-1.49, 0.0, 3.7, 3.6, 3.6], "r²SCAN+rVV10": [-1.93, 0.0, 3.7, 3.6, 3.6], "optB88-vdW": [-1.49, 0.0, 3.7, 3.6, 3.6], "RPBE": [0.62, 0.62, -7.1, -5.9, -5.0]}, {"step": "Ru(EtCp)(dmpd)* → Ru(CH3C(CH)CHC(CH2)CH3)(EtCp)* + H*", "rev-vdW-DF2": [-2.95, 0.38, 10.8, 11.2, 11.5], "r²SCAN+rVV10": [-3.11, 0.36, 11.1, 11.4, 11.6], "optB88-vdW": [-2.75, 0.55, 9.0, 9.7, 10.2], "RPBE": [-1.98, 1.07, 3.5, 5.1, 6.3], "bonds_at_the_saddle": "C–H 1.45 Å", "log10_prefactor": 14.5}, {"step": "Ru(CH3C(CH)CHC(CH2)CH3)(EtCp)* → Ru(EtCp)* + CH3C(CH)CHC(CH2)CH3*", "rev-vdW-DF2": [-0.31, 0.37, 9.3, 9.9, 10.4], "r²SCAN+rVV10": [-0.4, 0.34, 9.7, 10.2, 10.6], "optB88-vdW": [-0.29, 0.43, 8.7, 9.4, 9.9], "RPBE": [-0.49, 0.33, 9.8, 10.3, 10.7], "bonds_at_the_saddle": "Ru–C 2.72 Å", "log10_prefactor": 13.2}, {"step": "Ru(EtCp)* → Ru(cyclo[C(CHCH3)CHCHCHCH])* + H*", "rev-vdW-DF2": [-0.16, 0.72, 6.3, 7.3, 8.1], "r²SCAN+rVV10": [-0.23, 0.71, 6.4, 7.4, 8.2], "optB88-vdW": [0.09, 0.83, 5.1, 6.3, 7.2], "RPBE": [0.87, 1.09, 2.3, 4.0, 5.3], "bonds_at_the_saddle": "C–H 1.62 Å", "log10_prefactor": 13.6}, {"step": "Ru(cyclo[C(CHCH3)CHCHCHCH])* → Ru* + cyclo[C(CHCH3)CHCHCHCH]*", "rev-vdW-DF2": [-0.47, 0.45, 7.8, 8.7, 9.4], "r²SCAN+rVV10": [-0.49, 0.44, 8.0, 8.9, 9.5], "optB88-vdW": [-0.51, 0.43, 8.1, 8.9, 9.6], "RPBE": [-0.56, 0.45, 7.9, 8.8, 9.4], "bonds_at_the_saddle": "Ru–C 2.54 Å", "log10_prefactor": 12.7}, {"step": "CH3C(CH)CHC(CH2)CH3* → CH3C(C)CHC(CH2)CH3* + H*", "rev-vdW-DF2": [-0.42, 0.18, 12.1, 12.3, 12.5], "r²SCAN+rVV10": [-0.47, 0.18, 12.1, 12.4, 12.5], "optB88-vdW": [-0.4, 0.21, 11.8, 12.1, 12.3], "RPBE": [-0.41, 0.2, 11.9, 12.2, 12.4], "bonds_at_the_saddle": "C–H 1.56 Å", "log10_prefactor": 13.9}, {"step": "CH3C(C)CHC(CH2)CH3* → CH3C(C)CHC(CH)CH3* + H*", "rev-vdW-DF2": [-0.51, 0.31, 10.9, 11.3, 11.6], "r²SCAN+rVV10": [-0.6, 0.26, 11.5, 11.8, 12.0], "optB88-vdW": [-0.42, 0.4, 10.0, 10.6, 11.0], "RPBE": [-0.48, 0.34, 10.6, 11.1, 11.4], "bonds_at_the_saddle": "C–H 1.48 Å", "log10_prefactor": 14.0}, {"step": "CH3C(C)CHC(CH)CH3* → CH3C(C)CHC(C)CH3* + H*", "rev-vdW-DF2": [-0.4, 0.16, 12.3, 12.5, 12.6], "r²SCAN+rVV10": [-0.44, 0.16, 12.4, 12.6, 12.7], "optB88-vdW": [-0.39, 0.19, 12.1, 12.3, 12.5], "RPBE": [-0.4, 0.17, 12.2, 12.4, 12.6], "bonds_at_the_saddle": "C–H 1.56 Å", "log10_prefactor": 13.9}, {"step": "cyclo[C(CHCH3)CHCHCHCH]* → cyclo[C(CHCH2)CHCHCHCH]* + H*", "rev-vdW-DF2": [-0.41, 0.56, 8.0, 8.8, 9.4], "r²SCAN+rVV10": [-0.52, 0.54, 8.2, 9.0, 9.6], "optB88-vdW": [-0.26, 0.66, 6.9, 7.9, 8.7], "RPBE": [-0.18, 0.69, 6.5, 7.6, 8.4], "bonds_at_the_saddle": "C–H 1.38 Å", "log10_prefactor": 13.7}, {"step": "cyclo[C(CHCH2)CHCHCHCH]* → cyclo[C(CHCH)CHCHCHCH]* + H*", "rev-vdW-DF2": [-0.18, 0.42, 9.8, 10.3, 10.7], "r²SCAN+rVV10": [-0.22, 0.42, 9.8, 10.4, 10.8], "optB88-vdW": [-0.1, 0.49, 9.0, 9.7, 10.2], "RPBE": [-0.09, 0.5, 8.9, 9.6, 10.1], "bonds_at_the_saddle": "C–H 1.59 Å", "log10_prefactor": 14.0}, {"step": "CH3C(C)CHC(C)CH3* → CH3C(C)CHC(C)CH2* + H*", "rev-vdW-DF2": [0.09, 1.02, 3.5, 5.1, 6.3], "r²SCAN+rVV10": [-0.01, 1.06, 3.1, 4.8, 6.0], "optB88-vdW": [0.22, 1.13, 2.4, 4.2, 5.5], "RPBE": [0.34, 1.23, 1.3, 3.3, 4.8], "bonds_at_the_saddle": "C–H 1.65 Å", "log10_prefactor": 14.1}, {"step": "CH3C(C)CHC(C)CH2* → CH3C(C)CHC(C)CH* + H*", "rev-vdW-DF2": [0.22, 0.75, 6.8, 7.9, 8.7], "r²SCAN+rVV10": [0.21, 0.77, 6.5, 7.7, 8.5], "optB88-vdW": [0.3, 0.82, 6.0, 7.3, 8.2], "RPBE": [0.3, 0.83, 5.9, 7.2, 8.1], "bonds_at_the_saddle": "C–H 1.68 Å", "log10_prefactor": 14.5}, {"step": "cyclo[C(CHCH)CHCHCHCH]* → cyclo[C(CHC)CHCHCHCH]* + H*", "rev-vdW-DF2": [-0.24, 0.36, 10.5, 11.0, 11.4], "r²SCAN+rVV10": [-0.29, 0.35, 10.5, 11.0, 11.4], "optB88-vdW": [-0.18, 0.4, 10.0, 10.6, 11.0], "RPBE": [-0.21, 0.38, 10.2, 10.8, 11.2], "bonds_at_the_saddle": "C–H 1.61 Å", "log10_prefactor": 14.1}, {"step": "CH3C(C)CHC(C)CH* → CH3C(C)CHC(C)C* + H*", "rev-vdW-DF2": [-0.01, 0.57, 8.3, 9.1, 9.7], "r²SCAN+rVV10": [-0.04, 0.58, 8.2, 9.0, 9.7], "optB88-vdW": [0.06, 0.64, 7.5, 8.5, 9.2], "RPBE": [0.03, 0.61, 7.8, 8.7, 9.4], "bonds_at_the_saddle": "C–H 1.66 Å", "log10_prefactor": 14.1}, {"step": "cyclo[C(CHC)CHCHCHCH]* → CHCHCHC(CH)CHC*", "rev-vdW-DF2": [0.29, 0.95, 3.1, 4.8, 6.0], "r²SCAN+rVV10": [0.22, 1.0, 2.5, 4.3, 5.5], "optB88-vdW": [0.44, 1.01, 2.5, 4.2, 5.5], "RPBE": [0.43, 1.0, 2.5, 4.3, 5.5], "bonds_at_the_saddle": "C–C 1.99 Å", "log10_prefactor": 13.1}, {"step": "CHCHCHC(CH)CHC* → CCHCHC(CH)CHC* + H*", "rev-vdW-DF2": [-0.34, 0.25, 11.5, 11.8, 12.1], "r²SCAN+rVV10": [-0.38, 0.25, 11.5, 11.8, 12.1], "optB88-vdW": [-0.31, 0.27, 11.2, 11.6, 11.9], "RPBE": [-0.33, 0.25, 11.4, 11.8, 12.0], "bonds_at_the_saddle": "C–H 1.60 Å", "log10_prefactor": 14.0}, {"step": "CCHCHC(CH)CHC* → CCHCHC(C)CHC* + H*", "rev-vdW-DF2": [-0.23, 0.34, 10.6, 11.2, 11.6], "r²SCAN+rVV10": [-0.27, 0.39, 10.1, 10.7, 11.2], "optB88-vdW": [-0.18, 0.29, 11.2, 11.6, 12.0], "RPBE": [-0.19, 0.18, 12.4, 12.6, 12.8], "bonds_at_the_saddle": "C–H 1.61 Å", "log10_prefactor": 14.2}, {"step": "2 H* → H2*, with no saddle by assumption", "times": "13/2", "note": "Many starts of H2* fell apart as they relaxed on the learned potential PET-MAD, so the simulation lets it split and rejoin with no saddle, beside any path that has one. DFT didn't test that.", "reaction_energy_eV": {"rev-vdW-DF2": 0.71, "r²SCAN+rVV10": 0.77, "optB88-vdW": 0.67, "RPBE": 0.66}}, {"step": "H2* → H2(g)", "times": "13/2", "rev-vdW-DF2": [0.52, 0.52, 9.1, 9.9, 10.5], "r²SCAN+rVV10": [0.69, 0.69, 7.3, 8.5, 9.3], "optB88-vdW": [0.44, 0.44, 9.9, 10.6, 11.1], "RPBE": [0.28, 0.28, 11.6, 12.0, 12.3], "log10_prefactor": 14.5}, {"step": "Ru* → Ru(s)", "reaction_energy_eV": {"rev-vdW-DF2": -1.34, "r²SCAN+rVV10": -1.37, "optB88-vdW": -1.26, "RPBE": -1.24}}]}, {"dose": "O3", "sum": "CH3C(C)CHC(C)C* + CCHCHC(C)CHC* + 38 O3(g) → 14 CO2(g) + 7/2 H2(g) + 38 O2(g) + 10 O*", "steps": [{"step": "CH3C(C)CHC(C)C* → CH3C(C)CHCC* + C*", "rev-vdW-DF2": [-0.19, 0.93, 4.0, 5.7, 6.9], "r²SCAN+rVV10": [-0.35, 0.95, 3.9, 5.6, 6.8], "optB88-vdW": [-0.23, 0.9, 4.4, 6.0, 7.2], "RPBE": [-0.24, 0.97, 3.6, 5.3, 6.6], "bonds_at_the_saddle": "C–C 2.30 Å", "log10_prefactor": 13.9}, {"step": "CCHCHC(C)CHC* → CCHCHCCHC* + C*", "rev-vdW-DF2": [-0.17, 0.99, 3.0, 4.8, 6.1], "r²SCAN+rVV10": [-0.28, 1.05, 2.4, 4.3, 5.7], "optB88-vdW": [-0.17, 0.9, 4.0, 5.6, 6.8], "RPBE": [-0.19, 0.83, 4.7, 6.3, 7.3], "bonds_at_the_saddle": "C–C 2.16 Å", "log10_prefactor": 13.5}, {"step": "CH3C(C)CHCC* → CH3C(C)CHC* + C*", "rev-vdW-DF2": [-0.62, 1.14, 1.4, 3.5, 4.9], "r²SCAN+rVV10": [-0.69, 1.27, 0.1, 2.4, 4.0], "optB88-vdW": [-0.58, 1.12, 1.7, 3.7, 5.1], "RPBE": [-0.59, 0.96, 3.4, 5.1, 6.3], "bonds_at_the_saddle": "C–C 2.05 Å", "log10_prefactor": 13.5}, {"step": "CCHCHCCHC* → CCHCHC* + CHC*", "rev-vdW-DF2": [-0.03, 1.11, 2.3, 4.3, 5.7], "r²SCAN+rVV10": [-0.11, 1.12, 2.2, 4.2, 5.6], "optB88-vdW": [0.01, 1.16, 1.7, 3.8, 5.3], "RPBE": [-0.05, 1.13, 2.1, 4.1, 5.6], "bonds_at_the_saddle": "C–C 1.89 Å", "log10_prefactor": 14.0}, {"step": "CH3C(C)CHC* → CH2C(C)CHC* + H*", "rev-vdW-DF2": [-0.09, 0.77, 6.0, 7.2, 8.0], "r²SCAN+rVV10": [-0.21, 0.72, 6.5, 7.6, 8.4], "optB88-vdW": [0.01, 0.87, 4.9, 6.3, 7.2], "RPBE": [0.16, 1.0, 3.5, 5.1, 6.2], "bonds_at_the_saddle": "C–H 1.47 Å", "log10_prefactor": 13.9}, {"step": "CH2C(C)CHC* → CH2CCHC* + C*", "rev-vdW-DF2": [0.15, 1.48, -1.7, 0.9, 2.8], "r²SCAN+rVV10": [0.06, 1.55, -2.5, 0.3, 2.3], "optB88-vdW": [0.15, 1.52, -2.2, 0.5, 2.5], "RPBE": [0.19, 1.54, -2.4, 0.4, 2.3], "bonds_at_the_saddle": "C–C 1.92 Å", "log10_prefactor": 13.9}, {"step": "CH2CCHC* → CHCCHC* + H*", "rev-vdW-DF2": [-0.27, 0.44, 9.7, 10.4, 10.8], "r²SCAN+rVV10": [-0.35, 0.4, 10.1, 10.7, 11.1], "optB88-vdW": [-0.16, 0.54, 8.7, 9.5, 10.1], "RPBE": [-0.19, 0.51, 9.0, 9.8, 10.3], "bonds_at_the_saddle": "C–H 1.51 Å", "log10_prefactor": 14.2}, {"step": "CCHCHC* → CHCHC* + C*", "rev-vdW-DF2": [0.28, 1.3, -0.4, 1.9, 3.6], "r²SCAN+rVV10": [0.14, 1.3, -0.4, 2.0, 3.6], "optB88-vdW": [0.3, 1.33, -0.7, 1.7, 3.4], "RPBE": [0.34, 1.35, -1.0, 1.5, 3.2], "bonds_at_the_saddle": "C–C 2.00 Å", "log10_prefactor": 13.4}, {"step": "CHCCHC* → 2 CHC*", "rev-vdW-DF2": [-0.01, 1.23, 1.1, 3.3, 4.8], "r²SCAN+rVV10": [-0.11, 1.24, 1.0, 3.2, 4.8], "optB88-vdW": [0.06, 1.31, 0.3, 2.7, 4.3], "RPBE": [0.03, 1.3, 0.4, 2.7, 4.3], "bonds_at_the_saddle": "C–C 1.90 Å", "log10_prefactor": 14.1}, {"step": "O3(g) → O2* + O*", "times": "38", "note": "No minimum was found for O3*, whose pieces stand for it.", "rev-vdW-DF2": [-5.37, 0.0, 5.1, 5.0, 5.0], "r²SCAN+rVV10": [-5.83, 0.0, 5.1, 5.0, 5.0], "optB88-vdW": [-5.46, 0.0, 5.1, 5.0, 5.0], "RPBE": [-4.38, 0.0, 5.1, 5.0, 5.0]}, {"step": "CHCHC* → CCHC* + H*", "rev-vdW-DF2": [0.09, 0.65, 7.6, 8.6, 9.3], "r²SCAN+rVV10": [0.06, 0.66, 7.5, 8.5, 9.2], "optB88-vdW": [0.17, 0.73, 6.7, 7.9, 8.7], "RPBE": [0.14, 0.7, 7.0, 8.1, 8.9], "bonds_at_the_saddle": "C–H 1.67 Å", "log10_prefactor": 14.3}, {"step": "CCHC* → CHC* + C*", "rev-vdW-DF2": [-0.33, 0.91, 4.3, 5.9, 7.1], "r²SCAN+rVV10": [-0.47, 0.86, 4.7, 6.3, 7.4], "optB88-vdW": [-0.3, 0.95, 3.9, 5.6, 6.8], "RPBE": [-0.27, 0.96, 3.7, 5.5, 6.7], "bonds_at_the_saddle": "C–C 1.90 Å", "log10_prefactor": 13.9}, {"step": "CHC* + O* → CHCO*", "times": "4", "rev-vdW-DF2": [0.84, 2.14, -9.6, -5.6, -2.8], "r²SCAN+rVV10": [0.98, 2.37, -12.0, -7.6, -4.5], "optB88-vdW": [0.85, 2.1, -9.2, -5.3, -2.5], "RPBE": [0.65, 2.05, -8.7, -4.9, -2.2], "bonds_at_the_saddle": "C–O 1.81 Å", "log10_prefactor": 13.2}, {"step": "CHCO* → CO* + CH*", "times": "4", "rev-vdW-DF2": [-0.89, 0.36, 10.0, 10.6, 11.1], "r²SCAN+rVV10": [-0.95, 0.43, 9.3, 10.1, 10.6], "optB88-vdW": [-0.99, 0.34, 10.2, 10.8, 11.3], "RPBE": [-1.11, 0.26, 11.1, 11.5, 11.9], "bonds_at_the_saddle": "C–C 1.74 Å", "log10_prefactor": 13.8}, {"step": "O2* → O2(g)", "times": "38", "rev-vdW-DF2": [1.0, 1.0, 5.8, 7.5, 8.7], "r²SCAN+rVV10": [0.82, 0.82, 7.7, 9.1, 10.1], "optB88-vdW": [1.02, 1.02, 5.5, 7.3, 8.5], "RPBE": [0.36, 0.36, 12.6, 13.1, 13.1], "log10_prefactor": 16.3}, {"step": "CH* → C* + H*", "times": "4", "rev-vdW-DF2": [0.05, 0.84, 5.2, 6.6, 7.6], "r²SCAN+rVV10": [-0.04, 0.82, 5.4, 6.8, 7.8], "optB88-vdW": [0.11, 0.9, 4.6, 6.1, 7.2], "RPBE": [0.12, 0.9, 4.7, 6.2, 7.2], "bonds_at_the_saddle": "C–H 1.62 Å", "log10_prefactor": 14.1}, {"step": "C* + O* → CO*", "times": "10", "rev-vdW-DF2": [0.25, 2.28, -10.4, -6.1, -3.2], "r²SCAN+rVV10": [0.44, 2.51, -12.7, -8.1, -4.8], "optB88-vdW": [0.18, 2.3, -10.6, -6.3, -3.3], "RPBE": [-0.21, 2.21, -9.6, -5.5, -2.6], "bonds_at_the_saddle": "C–O 1.77 Å", "log10_prefactor": 13.9}, {"step": "CO* + O* → CO2*", "times": "14", "rev-vdW-DF2": [1.39, 1.67, -4.9, -1.8, 0.4], "r²SCAN+rVV10": [1.45, 1.85, -6.7, -3.3, -0.9], "optB88-vdW": [1.46, 1.68, -5.0, -1.9, 0.3], "RPBE": [1.5, 1.68, -4.9, -1.8, 0.3], "bonds_at_the_saddle": "O–C 1.69 Å", "log10_prefactor": 12.9}, {"step": "CO2* → CO2(g)", "times": "14", "rev-vdW-DF2": [0.5, 0.5, 10.9, 11.8, 12.4], "r²SCAN+rVV10": [0.74, 0.74, 8.3, 9.7, 10.6], "optB88-vdW": [0.45, 0.45, 11.4, 12.2, 12.8], "RPBE": [-0.37, 0.0, 13.0, 13.1, 13.1], "log10_prefactor": 16.2}, {"step": "2 H* → H2*, with no saddle by assumption", "times": "7/2", "values": "as above"}, {"step": "H2* → H2(g)", "times": "7/2", "values": "as above"}]}, {"dose": "H2", "sum": "10 H2(g) + 10 O* → 10 H2O(g)", "steps": [{"step": "H2(g) → H2*", "times": "10", "rev-vdW-DF2": [-0.52, 0.0, 5.8, 5.7, 5.7], "r²SCAN+rVV10": [-0.69, 0.0, 5.8, 5.7, 5.7], "optB88-vdW": [-0.44, 0.0, 5.8, 5.7, 5.7], "RPBE": [-0.28, 0.0, 5.8, 5.7, 5.7]}, {"step": "H2* → 2 H*, with no saddle by assumption", "times": "10", "note": "Many starts of H2* fell apart as they relaxed on the learned potential PET-MAD, so the simulation lets it split and rejoin with no saddle, beside any path that has one. DFT didn't test that.", "reaction_energy_eV": {"rev-vdW-DF2": -0.71, "r²SCAN+rVV10": -0.77, "optB88-vdW": -0.67, "RPBE": -0.66}}, {"step": "H* + O* → OH*", "times": "20", "rev-vdW-DF2": [0.73, 1.64, -3.7, -0.7, 1.5], "r²SCAN+rVV10": [0.81, 1.77, -5.1, -1.8, 0.5], "optB88-vdW": [0.7, 1.64, -3.7, -0.7, 1.5], "RPBE": [0.67, 1.62, -3.5, -0.5, 1.6], "bonds_at_the_saddle": "O–H 1.33 Å", "log10_prefactor": 13.8}, {"step": "2 OH* → H2O* + O*", "times": "10", "rev-vdW-DF2": [-0.2, 0.33, 9.9, 10.3, 10.6], "r²SCAN+rVV10": [-0.18, 0.43, 8.9, 9.5, 10.0], "optB88-vdW": [-0.21, 0.33, 9.9, 10.4, 10.7], "RPBE": [-0.39, 0.18, 11.5, 11.7, 11.8], "bonds_at_the_saddle": "O–H 1.30 Å, H–O 1.16 Å", "log10_prefactor": 13.3}, {"step": "H2O* → H2O(g)", "times": "10", "rev-vdW-DF2": [0.61, 0.61, 9.0, 9.9, 10.6], "r²SCAN+rVV10": [0.74, 0.74, 7.6, 8.8, 9.6], "optB88-vdW": [0.61, 0.61, 9.0, 10.0, 10.6], "RPBE": [0.17, 0.17, 13.0, 13.1, 13.1], "log10_prefactor": 15.3}]}]}, "competing_reactions": {"fastest_steps_of_each_reactant_and_ligand": {"Ru(EtCp)(dmpd)*": [{"step": "Ru(EtCp)(dmpd)* → Ru(CH3C(CH)CHC(CH2)CH3)(EtCp)* + H*", "values": "as above"}, {"step": "Ru(EtCp)(dmpd)* → Ru(cyclo[C(CHCH3)CHCHCHCH])(dmpd)* + H*", "rev-vdW-DF2": [-2.78, 0.31, 10.2, 10.6, 10.9], "r²SCAN+rVV10": [-3.01, 0.33, 9.9, 10.4, 10.7], "optB88-vdW": [-2.47, 0.43, 8.9, 9.5, 10.0], "RPBE": [-1.11, 0.55, 7.6, 8.4, 9.1], "bonds_at_the_saddle": "C–H 1.43 Å", "log10_prefactor": 13.3}, {"step": "Ru(EtCp)(dmpd)* → Ru(EtCp)* + dmpd*", "note": "Its top isn't a converged saddle, but is held where a learned potential's was.", "rev-vdW-DF2": [-2.82, 0.77, 5.0, 6.3, 7.2], "r²SCAN+rVV10": [-3.05, 0.83, 4.3, 5.8, 6.8], "optB88-vdW": [-2.63, 0.8, 4.6, 6.0, 7.0], "RPBE": [-2.04, 0.89, 3.7, 5.3, 6.3], "log10_prefactor": 13.1}, {"step": "Ru(EtCp)(dmpd)* → Ru(EtCp)(dmpd)(g)", "rev-vdW-DF2": [1.49, 1.49, 1.3, 4.0, 6.0], "r²SCAN+rVV10": [1.93, 1.93, -3.4, 0.2, 2.7], "optB88-vdW": [1.49, 1.49, 1.3, 4.0, 6.0], "RPBE": [-0.62, 0.0, 13.0, 13.1, 13.1], "log10_prefactor": 17.2}], "H2*": [{"step": "H2* → 2 H*", "rev-vdW-DF2": [-0.71, 0.04, 13.0, 13.1, 13.1], "r²SCAN+rVV10": [-0.77, 0.02, 13.0, 13.1, 13.1], "optB88-vdW": [-0.67, 0.05, 13.0, 13.1, 13.1], "RPBE": [-0.66, 0.04, 13.0, 13.1, 13.1], "bonds_at_the_saddle": "H–H 1.18 Å", "log10_prefactor": 13.4}, {"step": "H2* → H2(g)", "values": "as above"}], "dmpd*": [{"step": "dmpd* → CH3C(CH)CHC(CH2)CH3* + H*", "rev-vdW-DF2": [-0.44, 0.32, 10.8, 11.2, 11.5], "r²SCAN+rVV10": [-0.46, 0.3, 11.1, 11.5, 11.7], "optB88-vdW": [-0.41, 0.39, 10.1, 10.6, 11.0], "RPBE": [-0.43, 0.35, 10.5, 11.0, 11.3], "bonds_at_the_saddle": "C–H 1.56 Å", "log10_prefactor": 14.1}, {"step": "dmpd* + O* → CH3C(CH)CHC(CH2)CH3* + OH*", "rev-vdW-DF2": [0.29, 1.46, -1.0, 1.5, 3.2], "r²SCAN+rVV10": [0.35, 1.54, -1.9, 0.7, 2.6], "optB88-vdW": [0.29, 1.51, -1.6, 1.0, 2.8], "RPBE": [0.24, 1.5, -1.5, 1.1, 2.9], "bonds_at_the_saddle": "C–H 1.49 Å, H–O 1.28 Å", "log10_prefactor": 14.3}], "(EtCp)*": [{"step": "(EtCp)* → cyclo[C(CHCH3)CHCHCHCH]* + H*", "rev-vdW-DF2": [-0.63, 0.17, 12.1, 12.3, 12.4], "r²SCAN+rVV10": [-0.68, 0.17, 12.1, 12.2, 12.4], "optB88-vdW": [-0.57, 0.24, 11.4, 11.7, 11.9], "RPBE": [-0.48, 0.24, 11.3, 11.6, 11.8], "bonds_at_the_saddle": "C–H 1.46 Å", "log10_prefactor": 13.7}, {"step": "(EtCp)* + O* → cyclo[C(CHCH3)CHCHCHCH]* + OH*", "rev-vdW-DF2": [0.1, 1.27, 0.6, 2.8, 4.3], "r²SCAN+rVV10": [0.13, 1.39, -0.7, 1.7, 3.4], "optB88-vdW": [0.13, 1.32, 0.1, 2.3, 3.9], "RPBE": [0.19, 1.34, -0.2, 2.1, 3.8], "bonds_at_the_saddle": "C–H 1.41 Å, H–O 1.35 Å", "log10_prefactor": 13.9}]}, "the_precursor_alone": {"about": "One dose and purge of the precursor on the clean face at 400 °C, in rev-vdW-DF2's simulation.", "gases_given_off_less_taken_up_per_nm2": {"H2(g)": 9.0, "Ru(EtCp)(dmpd)(g)": -1.3}, "left_on_each_nm2": {"CCHCHC*": 2.2, "CCHCHC(C)CHC*": 1.1, "CCHC*": 0.38, "CCHCHCCHC*": 0.095}, "one_of_its_routes": "Ru(EtCp)(dmpd)(g) → Ru(s) + CCHCHC(C)CHC* + CCHCHC* + CCHC* + 7 H2(g)", "steps": [{"step": "Ru(EtCp)(dmpd)(g) → Ru(EtCp)(dmpd)*", "values": "as above"}, {"step": "Ru(EtCp)(dmpd)* → Ru(CH3C(CH)CHC(CH2)CH3)(EtCp)* + H*", "values": "as above"}, {"step": "Ru(CH3C(CH)CHC(CH2)CH3)(EtCp)* → Ru(EtCp)* + CH3C(CH)CHC(CH2)CH3*", "values": "as above"}, {"step": "Ru(EtCp)* → Ru(cyclo[C(CHCH3)CHCHCHCH])* + H*", "values": "as above"}, {"step": "Ru(cyclo[C(CHCH3)CHCHCHCH])* → Ru* + cyclo[C(CHCH3)CHCHCHCH]*", "values": "as above"}, {"step": "CH3C(CH)CHC(CH2)CH3* → CH3C(C)CHC(CH2)CH3* + H*", "values": "as above"}, {"step": "CH3C(C)CHC(CH2)CH3* → CH3C(C)CHC(CH)CH3* + H*", "values": "as above"}, {"step": "CH3C(C)CHC(CH)CH3* → CH3C(C)CHC(C)CH3* + H*", "values": "as above"}, {"step": "cyclo[C(CHCH3)CHCHCHCH]* → cyclo[C(CHCH2)CHCHCHCH]* + H*", "values": "as above"}, {"step": "cyclo[C(CHCH2)CHCHCHCH]* → cyclo[C(CHCH)CHCHCHCH]* + H*", "values": "as above"}, {"step": "CH3C(C)CHC(C)CH3* → CH3C(C)CH* + CH3CC*", "rev-vdW-DF2": [0.49, 1.47, -1.6, 1.1, 2.9], "r²SCAN+rVV10": [0.43, 1.51, -2.0, 0.7, 2.6], "optB88-vdW": [0.57, 1.55, -2.4, 0.4, 2.4], "RPBE": [0.4, 1.47, -1.5, 1.1, 2.9], "bonds_at_the_saddle": "C–C 2.09 Å", "log10_prefactor": 14.0}, {"step": "cyclo[C(CHCH)CHCHCHCH]* → cyclo[C(CHC)CHCHCHCH]* + H*", "values": "as above"}, {"step": "cyclo[C(CHC)CHCHCHCH]* → CHCHCHC(CH)CHC*", "values": "as above"}, {"step": "CHCHCHC(CH)CHC* → CCHCHC(CH)CHC* + H*", "values": "as above"}, {"step": "CCHCHC(CH)CHC* → CCHCHC(C)CHC* + H*", "values": "as above"}, {"step": "CH3C(C)CH* → CH3C(C)C* + H*", "rev-vdW-DF2": [0.07, 0.63, 7.6, 8.6, 9.3], "r²SCAN+rVV10": [0.05, 0.65, 7.5, 8.5, 9.2], "optB88-vdW": [0.16, 0.71, 6.8, 7.9, 8.7], "RPBE": [0.14, 0.7, 6.9, 8.0, 8.7], "bonds_at_the_saddle": "C–H 1.66 Å", "log10_prefactor": 14.2}, {"step": "CH3C(C)C* → CH3CC* + C*", "rev-vdW-DF2": [-0.26, 0.82, 5.0, 6.5, 7.6], "r²SCAN+rVV10": [-0.4, 0.82, 5.1, 6.6, 7.6], "optB88-vdW": [-0.23, 0.82, 5.0, 6.5, 7.6], "RPBE": [-0.21, 0.84, 4.9, 6.4, 7.5], "bonds_at_the_saddle": "C–C 2.05 Å", "log10_prefactor": 13.8}, {"step": "CH3CC* → CH3C* + C*", "times": "2", "rev-vdW-DF2": [-0.33, 0.95, 3.1, 4.8, 6.0], "r²SCAN+rVV10": [-0.43, 0.98, 2.9, 4.6, 5.9], "optB88-vdW": [-0.35, 0.95, 3.2, 4.9, 6.1], "RPBE": [-0.28, 0.96, 3.0, 4.7, 5.9], "bonds_at_the_saddle": "C–C 2.07 Å", "log10_prefactor": 13.2}, {"step": "CH3C* → CH2C* + H*", "times": "2", "rev-vdW-DF2": [-0.1, 0.47, 8.3, 8.9, 9.4], "r²SCAN+rVV10": [-0.18, 0.42, 8.8, 9.3, 9.8], "optB88-vdW": [-0.01, 0.56, 7.3, 8.1, 8.7], "RPBE": [0.08, 0.64, 6.5, 7.5, 8.2], "bonds_at_the_saddle": "C–H 1.61 Å", "log10_prefactor": 13.1}, {"step": "CH2C* → CHC* + H*", "times": "2", "rev-vdW-DF2": [-0.1, 0.81, 6.2, 7.5, 8.4], "r²SCAN+rVV10": [-0.18, 0.77, 6.6, 7.8, 8.7], "optB88-vdW": [0.03, 0.94, 4.8, 6.3, 7.4], "RPBE": [0.05, 0.93, 4.9, 6.4, 7.4], "bonds_at_the_saddle": "C–H 1.48 Å", "log10_prefactor": 14.6}, {"step": "CHC* + C* → CCHC*", "times": "2", "rev-vdW-DF2": [0.33, 1.23, 0.0, 2.3, 3.9], "r²SCAN+rVV10": [0.47, 1.34, -1.1, 1.4, 3.1], "optB88-vdW": [0.3, 1.25, -0.1, 2.2, 3.8], "RPBE": [0.27, 1.23, 0.1, 2.3, 3.9], "bonds_at_the_saddle": "C–C 1.90 Å", "log10_prefactor": 13.1}, {"step": "CCHC* + H* → CHCHC*", "rev-vdW-DF2": [-0.09, 0.56, 7.3, 8.3, 9.1], "r²SCAN+rVV10": [-0.06, 0.6, 6.9, 8.0, 8.8], "optB88-vdW": [-0.17, 0.56, 7.3, 8.4, 9.1], "RPBE": [-0.14, 0.56, 7.3, 8.4, 9.1], "bonds_at_the_saddle": "C–H 1.67 Å", "log10_prefactor": 13.3}, {"step": "CHCHC* + C* → CCHCHC*", "rev-vdW-DF2": [-0.28, 1.02, 2.0, 3.9, 5.3], "r²SCAN+rVV10": [-0.14, 1.16, 0.5, 2.7, 4.2], "optB88-vdW": [-0.3, 1.04, 1.8, 3.8, 5.1], "RPBE": [-0.34, 1.01, 2.1, 4.0, 5.4], "bonds_at_the_saddle": "C–C 2.00 Å", "log10_prefactor": 12.9}, {"step": "2 H* → H2*, with no saddle by assumption", "times": "7", "values": "as above"}, {"step": "H2* → H2(g)", "times": "7", "values": "as above"}, {"step": "Ru* → Ru(s)", "values": "as above"}]}, "by_thermodynamics": {"about": "Each reactant's most favourable overall reaction by itself or with the film, whatever its rate, among the calculated solids and this network's gases, by rev-vdW-DF2's free energy at 300 °C.", "Ru(EtCp)(dmpd)": {"reaction": "Ru(EtCp)(dmpd)(g) → Ru(s) + 9 C(s) + 5 CH4(g)", "electronic energy, and free energy at 200, 300 and 400 °C with each gas at 1 bar, in eV": {"rev-vdW-DF2": [-5.27, -7.92, -8.41, -8.88], "r²SCAN+rVV10": [-5.35, -8.01, -8.5, -8.97], "optB88-vdW": [-5.42, -8.07, -8.56, -9.03], "RPBE": [-4.61, -7.27, -7.76, -8.23]}, "agreement": "The functionals agree on the sign at 300 °C, where they differ by up to 0.80 eV, or 10% of its mean size."}, "O3": {"reaction": "3/2 Ru(s) + O3(g) → 3/2 RuO2(s)", "electronic energy, and free energy at 200, 300 and 400 °C with each gas at 1 bar, in eV": {"rev-vdW-DF2": [-6.59, -5.51, -5.3, -5.09], "r²SCAN+rVV10": [-7.4, -6.32, -6.11, -5.9], "optB88-vdW": [-7.05, -5.96, -5.75, -5.54], "RPBE": [-5.23, -4.15, -3.94, -3.73]}, "agreement": "The functionals agree on the sign at 300 °C, where they differ by up to 2.17 eV, or 41% of its mean size."}, "H2": "none"}, "decomposition_in_the_gas": {"method": "Single points in Gaussian bases in our DFT code, on PBE0-D3(BJ) structures, for the single steps that a search with the learned potential OrbMol-v2 found likeliest. Saddles have transition-state theory's rates, and bonds that break without one a ceiling, from rejoining at every collision. The rates are for 10 Pa of the vapour in 100 Pa of N2, and are forward ones alone, so less is lost where the products rejoin. Surfaces, chains and routes of several steps aren't counted, and can be far faster. Against 5 measured rates of silanes' and aluminium alkyls' eliminations at high pressure, the rates were off by a mean factor of 18.1 in ωB97M-V, 19.8 in PBE0-D3(BJ) and 86.0 in r²SCAN-D4. As free-energy barriers, in ωB97M-V, 8 differences between them of over 0.2 eV (0.68 on average) were 29% off, and 100% had the right sign. So ωB97M-V missed our pass mark (tenfold, with differences under 50% off and 85% right in sign). No transition metal's rate was checked, nor the slowing at low pressure. These rates aren't in the simulation.", "Ru(EtCp)(dmpd)": {"fastest_at_400_°C": "Ru(EtCp)(dmpd) → Ru(cyclo[C(CH2)CHCHCHCH])(dmpd) + CH3", "log10 of a ceiling on the calculated channels' forward rate per second at 200, 300 and 400 °C": {"ωB97M-V": [-18.6, -11.9, -7.2], "PBE0-D3(BJ)": [-16.9, -10.5, -6.0], "r²SCAN-D4": [-13.4, -7.6, -3.6], "ωB97M(2)": [-18.8, -12.1, -7.4]}}, "O3": {"fastest_at_400_°C": "O3 → O2 + O", "log10 of a ceiling on the calculated channels' forward rate per second at 200, 300 and 400 °C": {"ωB97M-V": [0.5, 1.8, 2.7], "PBE0-D3(BJ)": [0.5, 1.8, 2.7], "r²SCAN-D4": [-1.4, 0.2, 1.4], "ωB97M(2)": [0.3, 1.6, 2.5], "CCSD(T)": [-1.6, 0.1, 1.3]}}, "H2": {"fastest_at_400_°C": "H2 → 2 H", "log10 of a ceiling on the calculated channels' forward rate per second at 200, 300 and 400 °C": {"ωB97M-V": [-39.8, -31.6, -25.8], "PBE0-D3(BJ)": [-38.0, -30.1, -24.5], "r²SCAN-D4": [-39.4, -31.3, -25.6], "ωB97M(2)": [-39.8, -31.6, -25.8], "CCSD(T)": [-40.2, -31.9, -26.1]}}}}, "simulated_growth": {"about": "Simulated every 25 °C. Growth is the metal's atoms a nm² in the last cycle, and counts from 0.15. It's unlimited, as in chemical vapour deposition, if it's over 30 or if a dose of the precursor by itself still deposits over a quarter as much after 200 to 1,900 s of it, on the shared steps, which lack any traps or routes that this cycle's add. That deposit may then still be changing, by tenfold or more. What one reactant deposits otherwise is named at about that share, and etching is a net loss of the metal. Such rates assume an endless supply of gas. Self-limited growth needn't be saturated, since the cycle may clear the residues that stop a reactant by itself. A window is where growth is self-limited, the metal's share of the deposit is within 9 at.% of the film's, the precursor doesn't go on depositing with its residues, and no foreign solid is named. One is named only if it's favoured at the end of every dose (in unlimited growth, of the precursor's), among the elements and the incomplete set of compounds, nearly all binary, that were calculated. The face also has to hold over one atom a nm² of each of its foreign elements, even if only in whole ligands, so a solid may be favoured within a window too. Of several, the one that gains most for each of its atoms is named, though another may be more stable. All four functionals put every checked deposition from a halide, a carbonyl or RuO4 too far uphill, by about half of its enthalpy's mean size, so a lack of growth, or etching, may be false even where they agree.", "doubt": "The precursor's carbon has no sink in the model's main runs, so any that stays shuts the face, and limits the growth by assumption. A lack of deposition by the precursor alone, or a window's upper end, is therefore no sign that it's stable. In the other limit, if its carbon can also become graphite with no barrier, which may be too easy, the precursor alone first goes on depositing at 250 °C in rev-vdW-DF2. Only bare C atoms and chains become graphite, so any other fragments can jam the face, and delay that by over 100 K. Up to 400 °C the film is etched as RuO4 in only some functionals (350 to 400 °C in RPBE), so that may be their error. Whether rev-vdW-DF2 has a window rests on which adsorbates are assumed to crowd each other.", "rev-vdW-DF2": {"outcomes": {"50 to 125 °C": "no growth of Ru, with solid RuO2 favoured", "150 to 175 °C": "no growth of Ru", "200 to 650 °C": "self-limited growth"}, "°C": [100, 150, 200, 250, 300, 350, 400], "Ru in a cycle": [0, 0, 0.15, 1.4, 1.3, 1.3, 1.3], "Ru from the precursor alone, with no sink for its carbon": [0, 0, 0, 0, 0, 0, 0], "Ru from the precursor alone, if its residues can form solids, and its carbon graphite, with no barrier": [0, 0, 0, 1.5, 3.6, 25, 530], "C left in broken ligands by its first dose": [20, 20, 20, 19, 19, 19, 19], "at_175_°C_where_the_cycles_give_no_growth": {"left_on_each_nm2": {"O*": 7.3, "CH2C(C)CHC*": 3.4, "H*": 0.086}, "most_limiting_step": "CH2C(C)CHC* → CH2CCHC* + C*, in the dose and purge of H2. Its barrier on the bare face is 1.48 eV. Made ten times faster both ways, it raises the growth a few cycles later from 0.0028 to 0.12, the most of 39 tried that pile up no residue. Over the last 20 of 200 more cycles the mean growth is 0.15 with that haste, and 0.0023 without."}}, "r²SCAN+rVV10": {"outcomes": {"50 to 150 °C": "no growth of Ru, with solid RuO2 favoured", "175 to 200 °C": "no growth of Ru", "225 to 650 °C": "self-limited growth"}, "°C": [100, 150, 200, 250, 300, 350, 400], "Ru in a cycle": [0, 0, 0.022, 1.2, 1.4, 1.3, 1.3], "Ru from the precursor alone, with no sink for its carbon": [0, 0, 0, 0, 0, 0, 0], "Ru from the precursor alone, if its residues can form solids, and its carbon graphite, with no barrier": [0, 0, 0, 0, 1.6, 4.0, 42], "C left in broken ligands by its first dose": [21, 20, 20, 20, 19, 19, 19], "at_200_°C_where_the_cycles_give_no_growth": {"left_on_each_nm2": {"O*": 7.1, "CH2C(C)CHC*": 3.3, "H*": 1.4, "C*": 0.053}, "most_limiting_step": "CH2C(C)CHC* → CH2CCHC* + C*, in the dose and purge of O3. Its barrier on the bare face is 1.55 eV. Made ten times faster both ways, it raises the growth a few cycles later from 0.022 to 0.21, the most of 45 tried that pile up no residue. Over the last 20 of 200 more cycles the mean growth is 0.24 with that haste, and 0.022 without."}}, "optB88-vdW": {"outcomes": {"50 to 150 °C": "no growth of Ru, with solid RuO2 favoured", "175 to 200 °C": "no growth of Ru", "225 to 650 °C": "self-limited growth"}, "°C": [100, 150, 200, 250, 300, 350, 400], "Ru in a cycle": [0, 0, 0.044, 1.2, 1.3, 1.2, 1.3], "Ru from the precursor alone, with no sink for its carbon": [0, 0, 0, 0, 0, 0, 0], "Ru from the precursor alone, if its residues can form solids, and its carbon graphite, with no barrier": [0, 0, 0, 1.2, 3.9, 30, 380], "C left in broken ligands by its first dose": [18, 18, 18, 18, 18, 18, 18], "at_200_°C_where_the_cycles_give_no_growth": {"left_on_each_nm2": {"O*": 5.4, "CH2C(C)CHC*": 3.2, "C*": 0.17, "CCHCHC*": 0.076}, "most_limiting_step": "CH2C(C)CHC* → CH2CCHC* + C*, in the dose and purge of O3. Its barrier on the bare face is 1.52 eV. Made ten times faster both ways, it raises the growth a few cycles later from 0.044 to 0.31, the most of 44 tried that pile up no residue. Over the last 20 of 200 more cycles the mean growth is 0.35 with that haste, and 0.044 without."}}, "RPBE": {"outcomes": {"50 to 150 °C": "no growth of Ru, with solid RuO2 favoured", "175 to 325 °C": "no growth of Ru", "350 to 650 °C": "etching"}, "°C": [100, 150, 200, 250, 300, 350, 400], "Ru in a cycle": [0, 0, 0, 0, 0, -0.17, -1.1], "Ru from the precursor alone, with no sink for its carbon": [0, 0, 0, 0, 0, 0, 0], "Ru from the precursor alone, if its residues can form solids, and its carbon graphite, with no barrier": [0, 0, 0, 0, 0, 0, 0], "C left in broken ligands by its first dose": [0, 0, 0, 0, 0, 0, 0], "at_325_°C_where_the_cycles_give_no_growth": {"left_on_each_nm2": {"O*": 3.6}}}, "rev-vdW-DF2, if every adsorbate crowds every other": {"50 to 225 °C": "no growth of Ru, with solid RuO2 favoured", "250 to 450 °C": "no growth of Ru, with solid C favoured", "475 to 550 °C": "self-limited growth, with solid C favoured", "575 to 625 °C": "self-limited growth", "650 °C": "self-limited growth, with solid C favoured"}}, "one_simulated_cycle": {"about": "Cycle 3 of rev-vdW-DF2's simulation at 300 °C, on each nm². Only the largest amounts are given.", "doses": [{"dose": "Ru(EtCp)(dmpd)", "gases_given_off_less_taken_up": {"H2(g)": 8.3, "Ru(EtCp)(dmpd)(g)": -1.3}, "left_after_its_purge": {"O*": 3.7, "CCHCHC*": 1.8, "CH2C(C)CHC*": 0.71, "CCHCHC(C)CHC*": 0.45, "CH3C(C)CHC(C)C*": 0.43, "CH3C(C)CHCC*": 0.17}}, {"dose": "O3", "gases_given_off_less_taken_up": {"O2(g)": 24000000, "O3(g)": -16000000, "CO2(g)": 18, "H2(g)": 3.9, "H2O(g)": 0.99}, "left_after_its_purge": {"O*": 16}}, {"dose": "H2", "gases_given_off_less_taken_up": {"H2(g)": -12, "H2O(g)": 12}, "left_after_its_purge": {"O*": 3.7}}]}, "simulated_window_up_to_400_°C": {"rev-vdW-DF2": "200 to 400 °C", "r²SCAN+rVV10": "225 to 400 °C", "optB88-vdW": "225 to 400 °C", "RPBE": "none", "agreement": "The functionals disagree on whether there is one.", "rev-vdW-DF2, if every adsorbate crowds every other": "none", "what the precursor's own deposition leaves of each window if its carbon can also become graphite with no barrier": {"rev-vdW-DF2": "200 to 225 °C", "r²SCAN+rVV10": "225 to 250 °C", "optB88-vdW": "225 °C"}, "caveat": "Within rev-vdW-DF2's window, a long dose of the precursor by itself favours solid C. It might go on decomposing on that solid, which the model can't show, so a real window may end far lower.", "solids_within_a_cycle": "At 300 °C rev-vdW-DF2 favours solid C after Ru(EtCp)(dmpd), by 0.68 eV an atom; and RuO2 after O3, by 0.80 eV an atom. The model keeps such atoms on top, for another dose to remove, so a real film may be less pure, or that solid."}}